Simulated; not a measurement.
{"formula": "Pd8In2Sb", "space_group": "C2/m", "property": "Bader charges", "method": {"name": "r²SCAN, with Bader's analysis of the density", "program": "our DFT code", "known_error": "In our tests on over 100 crystals, our DFT code's and VASP's mean charges of an element differed by 0.01 e in the median, and by about 0.3 e at most, in perchlorates, where our DFT code's match a calculation with all the electrons."}, "notes": ["Sites are numbered by element in the order of the structure's list, and are given only where an element's atoms differ by 0.05 e or more.", "A Bader charge is not an oxidation state: in a salt it's usually smaller, and in an alloy it also counts how the atoms share the space.", "Our own script averages the atoms' charges, and gives any maximum of the density on a bond between two like atoms of a non-metal or metalloid to those atoms.", "Electrons between the atoms, as in an electride, count as an atom's unless the density has a maximum there.", "The values leave out spin–orbit coupling."], "structure": {"cell": {"a": 14.427, "b": 4.214, "c": 6.096, "beta": 103.83}, "sites": [["Pd", "4i", 0.0919, 0, 0.4515], ["Pd", "4i", 0.1718, 0, 0.9183], ["Pd", "4i", 0.3449, 0, 0.7918], ["Pd", "4i", 0.4655, 0, 0.2579], ["In", "4i", 0.2871, 0, 0.3392], ["Sb", "2a", 0, 0, 0]], "relaxed_in": "r²SCAN", "starting_structure": "a calculated one from the Alexandria database"}, "values": {"mean_charges_e": {"Pd": -0.27, "In": 0.77, "Sb": 0.63}, "charges_of_unlike_sites_e": {"Pd1": -0.26, "Pd2": -0.31, "Pd3": -0.31, "Pd4": -0.22}, "mean_basin_volumes_Å3": {"Pd": 16.6, "In": 15.1, "Sb": 17.1}}, "ground_state": {"method": "r²SCAN", "program": "our DFT code", "energy_above_hull_meV_per_atom": 58, "magnetic_order": "none"}, "run_times": {"this_property": ["Our DFT code, r²SCAN single point with Bader charges (11 atoms, 540 k-points): 44 s on 16 vCPUs (Intel Xeon)."]}}